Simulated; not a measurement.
{"formula": "LaMgBi2", "space_group": "P4/nmm", "property": "orbital make-up of the electronic states", "method": {"name": "r²SCAN+rVV10, with Löwdin's projections of the states", "program": "our DFT code", "known_error": "In our tests on 61 crystals, our DFT code and VASP agreed within 0.05 eV on a centre and 1 point on a share nine times in ten, but another choice of orbitals often changes a share by 10 to 60% of itself, and typically moves a centre by 0.1 eV, or by 0.3 for an early metal's d and 0.7 for a metal's p."}, "notes": ["Our DFT code projects the states on free atoms' orbitals, made orthogonal by Löwdin's method, and our own script averages over energy, so counts and shares are approximate.", "A shell's centre is the mean energy of the middle 80% of its filled states, over all its element's atoms, and its marks are the means around their 10% and 90% points. Its count includes its share of the bonds, so a formally empty shell has one too.", "Energies are from the Fermi level, and states are counted down to −12 eV, or −17 for La 5d, Bi 6s and Bi 6p. A shell may have gaps between its marks, so its centre is a mean and needn't be a level. Weight in a distant band can pull a mark far out, and the centre too.", "Densities of states are of both spins, and are converged to about 5%, except beside narrow peaks and in dips. Those at the Fermi level are averaged over about 0.1 eV, so beside a steep edge they take in its tail.", "The rest of the states lies in shells that aren't named, such as most elements' outer s, or in no orbital, as between the atoms. Most metals' empty p shells aren't projected on, so their neighbours' counts and shares take in part of that weight.", "The d shell of La is wide enough to take in part of the neighbours' states, so its weight in the filled states and at the Fermi level can be too high.", "The f shell of La is empty in the free atom, so its count is mixed in from other states, and its weight in the filled states and at the Fermi level depends much on the projection.", "These states are calculated without spin–orbit coupling, which would split Bi 6p.", "The remaining notes are on the crystal's structure and ground state.", "r²SCAN+rVV10 can give a metal moments that are too large, or that the real one lacks, and can choose the wrong order."], "values": {"filled_shells": {"La 5d": {"electrons_per_atom": 2.3, "centre_eV": null, "lower_mark_eV": null, "upper_mark_eV": -0.4}, "La 4f": {"electrons_per_atom": 0.2, "centre_eV": -1.78, "lower_mark_eV": -4.6, "upper_mark_eV": -0.2}, "Bi 6s": {"electrons_per_atom": 1.7, "centre_eV": -11.32, "lower_mark_eV": -12.1, "upper_mark_eV": -8.2}, "Bi 6p": {"electrons_per_atom": 3.7, "centre_eV": -2.95, "lower_mark_eV": -4.9, "upper_mark_eV": -1.5}}, "states_at_the_fermi_level_per_eV_per_atom": 0.36, "mean_states_per_eV_per_atom_in_ranges_from_the_fermi_level": {"−1.5 to 0 eV": 0.24, "−0.3 to 0 eV": 0.37, "0 to 0.3 eV": 0.37, "0 to 1.5 eV": 1.1}, "shares_at_the_fermi_level_percent": {"La 5d": 45, "Bi 6p": 27, "La 4f": 6, "Bi 6s": 3, "the rest": 19}, "states_at_the_fermi_level_per_eV_per_atom_of_its_element": {"La 5d": 0.65, "La 4f": 0.092, "Bi 6s": 0.021, "Bi 6p": 0.19}}, "structure": {"origin_choice": 2, "cell": {"a": 4.591, "c": 11.305}, "sites": [["La", "2c", 0.25, 0.25, 0.2794], ["Mg", "2a", 0.75, 0.25, 0], ["Bi", "2b", 0.75, 0.25, 0.5], ["Bi", "2c", 0.25, 0.25, 0.8258]], "relaxed_in": "r²SCAN+rVV10", "starting_structure": "a calculated one from the Alexandria database"}, "ground_state": {"method": "r²SCAN+rVV10", "program": "our DFT code", "energy_above_hull_meV_per_atom": 48, "magnetic_order": "ferromagnetic", "kind_of_order_is_decided_in_this_method": false}, "notes_on_the_results": {"notes": ["Part of La 5d lies far down, among the s bands, which pull its lower mark down to −8.2 eV, and can pull its centre too, which comes out at −2.54 eV, so neither is given as a value.", "Within 1.5 eV of the Fermi level the density of states, per eV and atom and averaged over about 0.1 eV, is highest (4.86) at the upper end of that range. Within 1.5 eV of the Fermi level it is lowest (0.025) at −1.05 eV."]}, "run_times": {"this_property": ["Our DFT code, r²SCAN+rVV10 single point with density of states (8 atoms, 256 k-points, 1,176-point k-mesh for the density of states, spin-polarised): 44 s on 16 vCPUs (AMD EPYC)."]}}